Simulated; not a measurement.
{"formula": "Ca6RhPt", "space_group": "Amm2", "property": "orbital make-up of the electronic states", "method": {"name": "r²SCAN+rVV10, with Löwdin's projections of the states", "program": "our DFT code", "known_error": "In our tests on 61 crystals, our DFT code and VASP agreed within 0.05 eV on a centre and 1 point on a share nine times in ten, but another choice of orbitals often changes a share by 10 to 60% of itself, and typically moves a centre by 0.1 eV, or by 0.3 for an early metal's d and 0.7 for a metal's p."}, "notes": ["Our DFT code projects the states on free atoms' orbitals, made orthogonal by Löwdin's method, and our own script averages over energy, so counts and shares are approximate.", "A shell's centre is the mean energy of the middle 80% of its filled states, over all its element's atoms, and its marks are the means around their 10% and 90% points. Its count includes its share of the bonds, so a formally empty shell has one too.", "Energies are from the Fermi level, and states are counted down to −12 eV. A shell may have gaps between its marks, so its centre is a mean and needn't be a level. Weight in a distant band can pull a mark far out, and the centre too.", "Densities of states are of both spins, and are converged to about 5%, except beside narrow peaks and in dips. Those at the Fermi level are averaged over about 0.1 eV, so beside a steep edge they take in its tail.", "The rest of the states lies in shells that aren't named, such as most elements' outer s, or in no orbital, as between the atoms. Most metals' empty p shells aren't projected on, so their neighbours' counts and shares take in part of that weight.", "The empty d shell of Ca is projected on for the shares, and not for the counts.", "The d shell of Ca is wide enough to take in part of the neighbours' states, so its weight at the Fermi level can be too high.", "These states are calculated without spin–orbit coupling, which would split Pt 5d."], "values": {"filled_shells": {"Rh 4d": {"electrons_per_atom": 9.1, "centre_eV": -1.8, "lower_mark_eV": -2.2, "upper_mark_eV": -1.3}, "Pt 5d": {"electrons_per_atom": 9.5, "centre_eV": -3.1, "lower_mark_eV": -3.4, "upper_mark_eV": -2.7}}, "states_at_the_fermi_level_per_eV_per_atom": 0.54, "mean_states_per_eV_per_atom_in_ranges_from_the_fermi_level": {"−1.5 to 0 eV": 0.54, "−0.3 to 0 eV": 0.57, "0 to 0.3 eV": 0.48, "0 to 1.5 eV": 0.88}, "shares_at_the_fermi_level_percent": {"Ca 3d": 56, "Rh 4d": 6, "Pt 5d": 2, "the rest": 36}, "states_at_the_fermi_level_per_eV_per_atom_of_its_element": {"Ca 3d": 0.4, "Rh 4d": 0.25, "Pt 5d": 0.081}}, "structure": {"cell": {"a": 9.374, "b": 4.061, "c": 12.547}, "sites": [["Ca", "2a", 0, 0, 0], ["Ca", "2b", 0.5, 0, 0.1616], ["Ca", "4c", 0.1796, 0, 0.7326], ["Ca", "4c", 0.3149, 0, 0.432], ["Rh", "2a", 0, 0, 0.3384], ["Pt", "2b", 0.5, 0, 0.8271]], "relaxed_in": "r²SCAN+rVV10", "starting_structure": "a calculated one from the Open Quantum Materials Database"}, "ground_state": {"method": "r²SCAN+rVV10", "program": "our DFT code", "energy_above_hull_meV_per_atom": 13, "magnetic_order": "none"}, "notes_on_the_results": {"notes": ["Within 1.5 eV of the Fermi level the density of states, per eV and atom and averaged over about 0.1 eV, is highest (1.26) at +1.10 eV. Within 1.5 eV of the Fermi level it is lowest (0.36) at −0.55 eV."]}, "run_times": {"this_property": ["Our DFT code, r²SCAN+rVV10 single point with density of states, 2 runs (8 atoms, 324 k-points, 2,023-point k-mesh for the density of states): 51 to 57 s each on 16 vCPUs (AMD EPYC).", "Of these, the runs added for the analysis of the shells (methods run: r²SCAN+rVV10) used 15 vCPU-minutes.", "Of these, the runs added for the analysis of the Fermi level (methods run: r²SCAN+rVV10) used 14 vCPU-minutes.", "A calculation may also rest on runs that weren't added for it."]}}